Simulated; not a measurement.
{"formula": "Y2CrVO8", "space_group": "F222", "property": "infrared spectrum", "method": {"name": "r²SCAN+U (U = 1 eV on Cr and 1 eV on V), from the harmonic vibrations at Γ and the Born charges, with those charges from Berry phases, and with the electronic permittivity in HSE06", "program": "dft", "known_error": "In our tests of r²SCAN on 200 measured infrared and Raman lines of 41 crystals, half of the frequencies were within 1.6% and nine in ten within 7%, soft ones worst, but no intensity was compared with a measurement; none of those tests was on a magnet."}, "notes": ["In our tests HSE06's electronic permittivity was 5% below the measured one in MnO, and 7 to 25% below PBEsol+U's in four oxides.", "By symmetry, the optical modes are 6A, seen in Raman spectra alone; and 9B1 + 9B2 + 9B3, seen in both Raman and infrared spectra.", "Only a few kinds of bond are examined in naming a mode's motion, so it may also stretch others.", "The lines are at their harmonic, transverse frequencies. Stability away from Γ wasn't calculated. Intensities are areas, averaged over directions and for a mole of the formula as it's written. A relative one has the largest as 100, and is null where symmetry forbids the line. Brackets give the direction of the field that is absorbed. Only the main shares of the kinetic energy are given.", "The remaining notes are on the crystal's structure and ground state.", "r²SCAN+U can choose the wrong magnetic order, or give one to a crystal that really has none.", "With a U, an order of the d orbitals can distort a crystal far more than it really does."], "caution": "Some of these results are doubtful; see the notes after them.", "values": {"infrared_active_lines": 27, "strongest_line_cm-1": 754, "its_intensity_km_per_mol": 2475, "total_intensity_km_per_mol": 11860, "highest_polar_longitudinal_frequency_cm-1": 963, "lines": [{"frequency_cm-1": 90, "symmetry": "B3 (∥ a)", "relative_intensity": 0, "raman_active": true, "kinetic_energy": "O 100%"}, {"frequency_cm-1": 134, "symmetry": "B2 (∥ b)", "relative_intensity": 0, "raman_active": true, "kinetic_energy": "O 41%, Y 28%, V 16%"}, {"frequency_cm-1": 135, "symmetry": "B1 (∥ c)", "relative_intensity": 0, "raman_active": true, "kinetic_energy": "Y 52%, O 17%, Cr 16%"}, {"frequency_cm-1": 156, "symmetry": "B3 (∥ a)", "relative_intensity": 1, "raman_active": true, "kinetic_energy": "Y 83%"}, {"frequency_cm-1": 165, "symmetry": "B2 (∥ b)", "relative_intensity": 0, "raman_active": true, "kinetic_energy": "O 54%, Y 46%"}, {"frequency_cm-1": 168, "symmetry": "B1 (∥ c)", "relative_intensity": 0, "raman_active": true, "kinetic_energy": "O 79%, Y 19%"}, {"frequency_cm-1": 183, "symmetry": "B3 (∥ a)", "relative_intensity": 0, "raman_active": true, "kinetic_energy": "O 99%"}, {"frequency_cm-1": 198, "symmetry": "B2 (∥ b)", "relative_intensity": 17, "raman_active": true, "kinetic_energy": "Y 44%, O 33%"}, {"frequency_cm-1": 199, "symmetry": "B1 (∥ c)", "relative_intensity": 14, "raman_active": true, "kinetic_energy": "Y 39%, O 38%"}, {"frequency_cm-1": 223, "symmetry": "B3 (∥ a)", "relative_intensity": 71, "raman_active": true, "kinetic_energy": "Y 49%, O 48%"}, {"frequency_cm-1": 251, "symmetry": "A", "relative_intensity": null, "raman_active": true, "kinetic_energy": "O 100%"}, {"frequency_cm-1": 255, "symmetry": "B1 (∥ c)", "relative_intensity": 0, "raman_active": true, "kinetic_energy": "O 47%, Y 26%"}, {"frequency_cm-1": 256, "symmetry": "B2 (∥ b)", "relative_intensity": 0, "raman_active": true, "kinetic_energy": "O 50%, Y 25%"}, {"frequency_cm-1": 266, "symmetry": "B3 (∥ a)", "relative_intensity": 0, "raman_active": true, "kinetic_energy": "O 47%, V 19%, Cr 18%"}, {"frequency_cm-1": 267, "symmetry": "B1 (∥ c)", "relative_intensity": 14, "raman_active": true, "kinetic_energy": "O 79%, Y 18%"}, {"frequency_cm-1": 274, "symmetry": "B2 (∥ b)", "relative_intensity": 8, "raman_active": true, "kinetic_energy": "O 88%"}, {"frequency_cm-1": 296, "symmetry": "B1 (∥ c)", "relative_intensity": 0, "raman_active": true, "kinetic_energy": "O 76%"}, {"frequency_cm-1": 317, "symmetry": "B2 (∥ b)", "relative_intensity": 0, "raman_active": true, "kinetic_energy": "O 80%"}, {"frequency_cm-1": 338, "symmetry": "A", "relative_intensity": null, "raman_active": true, "kinetic_energy": "O 100%"}, {"frequency_cm-1": 378, "symmetry": "A", "relative_intensity": null, "raman_active": true, "kinetic_energy": "O 100%"}, {"frequency_cm-1": 382, "symmetry": "B1 (∥ c)", "relative_intensity": 0, "raman_active": true, "kinetic_energy": "O 88%"}, {"frequency_cm-1": 394, "symmetry": "B2 (∥ b)", "relative_intensity": 0, "raman_active": true, "kinetic_energy": "O 87%"}, {"frequency_cm-1": 410, "symmetry": "B3 (∥ a)", "relative_intensity": 3, "raman_active": true, "kinetic_energy": "O 58%, Cr 32%"}, {"frequency_cm-1": 456, "symmetry": "A", "relative_intensity": null, "raman_active": true, "kinetic_energy": "O 100%"}, {"frequency_cm-1": 477, "symmetry": "B3 (∥ a)", "relative_intensity": 0, "raman_active": true, "kinetic_energy": "O 76%, V 22%"}, {"frequency_cm-1": 754, "symmetry": "B1 (∥ c)", "relative_intensity": 100, "raman_active": true, "kinetic_energy": "O 73%, Cr 21%", "motion": "stretches Cr–O"}, {"frequency_cm-1": 796, "symmetry": "B3 (∥ a)", "relative_intensity": 87, "raman_active": true, "kinetic_energy": "O 70%, Cr 27%", "motion": "stretches Cr–O"}, {"frequency_cm-1": 806, "symmetry": "B2 (∥ b)", "relative_intensity": 97, "raman_active": true, "kinetic_energy": "O 67%, V 25%", "motion": "stretches V–O"}, {"frequency_cm-1": 827, "symmetry": "B3 (∥ a)", "relative_intensity": 45, "raman_active": true, "kinetic_energy": "O 66%, V 33%", "motion": "stretches V–O"}, {"frequency_cm-1": 833, "symmetry": "B1 (∥ c)", "relative_intensity": 15, "raman_active": true, "kinetic_energy": "O 71%, V 25%", "motion": "stretches V–O"}, {"frequency_cm-1": 865, "symmetry": "B2 (∥ b)", "relative_intensity": 6, "raman_active": true, "kinetic_energy": "O 69%, Cr 24%", "motion": "stretches Cr–O"}, {"frequency_cm-1": 881, "symmetry": "A", "relative_intensity": null, "raman_active": true, "kinetic_energy": "O 100%", "motion": "stretches Cr–O"}, {"frequency_cm-1": 910, "symmetry": "A", "relative_intensity": null, "raman_active": true, "kinetic_energy": "O 100%", "motion": "stretches V–O"}]}, "structure": {"cell": {"a": 6.266, "b": 10.028, "c": 10.113}, "sites": [["Y", "4a", 0, 0, 0], ["Y", "4c", 0.25, 0.25, 0.25], ["Cr", "4b", 0, 0, 0.5], ["V", "4d", 0.25, 0.25, 0.75], ["O", "16k", 0.0752, 0.1568, 0.8407], ["O", "16k", 0.1731, 0.0953, 0.4125]], "relaxed_in": "r²SCAN+U (U = 1 eV on Cr and 1 eV on V)", "starting_structure": "a calculated one, made by putting other elements into a structure from the Materials Project or the Crystallography Open Database and relaxing it with the learned potential PET-OMat"}, "ground_state": {"method": "r²SCAN+U", "program": "dft", "energy_above_hull_meV_per_atom": 1, "magnetic_order": "ferromagnetic", "kind_of_order_is_decided_in_this_method": false}, "notes_on_the_results": {"notes": ["The second strongest line, at 806 cm⁻¹, is 97% as strong as the strongest, so a small error could make them change places.", "The Born charges, as means over directions and each element's atoms, are 4.42 for Y, 3.86 for Cr, 3.85 for V and −2.07 for O. A line's dipole needn't follow from the mean Born charges, since their principal values run from 2.74 to 5.17 for Cr and from −3.91 to −0.80 for O.", "The remaining notes are on the crystal's structure and ground state.", "The crystal's relaxation began in space group I-4m2 with 12 atoms in the primitive cell, and didn't keep that symmetry.", "The magnetic order is undecided, since the lowest states are too close to rank with confidence.", "The gap depends on the order: in r²SCAN+U and on the same k-points, another state, with opposed spins and no net moment, has a gap that is 0.15 eV wider.", "In our tests on oxides of tetravalent or pentavalent Cr, so narrow a gap in r²SCAN with a U was typically a quarter of HSE06's. So it may be several times too narrow, though the only one that we could set against measurement was too wide."]}, "run_times": {"this_property": ["r²SCAN+U finite-difference Γ-point phonons with their ground state (12 atoms, 240 k-points, spin-polarised): 5.4 min on 16 vCPUs (AMD EPYC).", "r²SCAN+U single point with Berry-phase polarisation, 21 runs (12 atoms, 7×7×7 k-mesh, spin-polarised): 18 to 55 s each on 16 vCPUs (AMD EPYC), summing to 13 min.", "HSE06 single point (12 atoms, 45 k-points, spin-polarised): 1.9 min on 16 vCPUs (AMD EPYC).", "HSE06 DFPT permittivity and Born charges with their ground state (12 atoms, 45 k-points, further k-points of its own for the field's response, spin-polarised): 1.9 min on 32 vCPUs (AMD EPYC).", "Together these used 6.3 vCPU-hours."]}}